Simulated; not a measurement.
{"formula": "CrPS", "space_group": "P2_13", "property": "orbital make-up of the electronic states", "method": {"name": "r²SCAN, with Löwdin's projections of the states", "program": "our DFT code", "known_error": "In our tests on 61 crystals, our DFT code and VASP agreed within 0.05 eV on a centre and 1 point on a share nine times in ten, but another choice of orbitals often changes a share by 10 to 60% of itself, and typically moves a centre by 0.1 eV, or by 0.3 for an early metal's d and 0.7 for a metal's p."}, "notes": ["Our DFT code projects the states on free atoms' orbitals, made orthogonal by Löwdin's method, and our own script averages over energy, so counts and shares are approximate.", "A shell's centre is the mean energy of the middle 80% of its filled states, over all its element's atoms, and its marks are the means around their 10% and 90% points. Its count includes its share of the bonds, so a formally empty shell has one too.", "Energies are from the valence-band top, and states are counted down to −17 eV. A shell may have gaps between its marks, so its centre is a mean and needn't be a level. Weight in a distant band can pull a mark far out, and the centre too.", "The shares of the highest filled and the lowest empty state are means over any states that are degenerate with them. Those within 0.3 eV can differ, since a flatter band nearby can outweigh that state.", "The rest of the states lies in shells that aren't named, such as most elements' outer s, or in no orbital, as between the atoms. Most metals' empty p shells aren't projected on, so their neighbours' counts and shares take in part of that weight.", "The remaining notes are on the crystal's structure and ground state.", "r²SCAN can choose the wrong magnetic order, or give one to a crystal that really has none."], "caution": "The crystal's structure or ground state is in some doubt; see the notes after the results.", "structure": {"cell": {"a": 5.815}, "sites": [["Cr", "4a", 0.0014, 0.0014, 0.0014], ["P", "4a", 0.6078, 0.6078, 0.6078], ["S", "4a", 0.3942, 0.3942, 0.3942]], "relaxed_in": "r²SCAN", "starting_structure": "a calculated one from the Alexandria database"}, "values": {"filled_shells": {"Cr 3d": {"electrons_per_atom": 4.8, "centre_eV": -1.77, "lower_mark_eV": -4.9, "upper_mark_eV": -0.8}, "P 3p": {"electrons_per_atom": 3.6, "centre_eV": -2.65, "lower_mark_eV": -7.0, "upper_mark_eV": -0.6}, "S 3p": {"electrons_per_atom": 4.5, "centre_eV": -3.83, "lower_mark_eV": -7.0, "upper_mark_eV": -1.1}}, "shares_within_0.3_eV_of_the_valence_band_top_percent": {"P 3p": 45, "S 3p": 29, "Cr 3d": 21, "the rest": 5}, "shares_within_0.3_eV_of_the_conduction_band_bottom_percent": {"Cr 3d": 64, "P 3p": 11, "S 3p": 10, "the rest": 14}, "shares_of_the_highest_filled_state_percent": {"P 3p": 39, "S 3p": 37, "Cr 3d": 19, "the rest": 6}, "shares_of_the_lowest_empty_state_percent": {"Cr 3d": 74, "P 3p": 11, "S 3p": 6, "the rest": 9}, "other_spins_edge_below_the_valence_band_top_eV": 0.06, "other_spins_edge_above_the_conduction_band_bottom_eV": 0.07, "top_and_bottom_have_opposite_spins": true}, "ground_state": {"method": "r²SCAN", "program": "our DFT code", "energy_above_hull_meV_per_atom": 76, "magnetic_order": "ferromagnetic"}, "notes_on_the_results": {"notes": ["The remaining notes are on the crystal's structure and ground state.", "Without a U, the gap in r²SCAN of a compound with moments on an open d shell can be several times too narrow."]}, "run_times": {"this_property": ["Our DFT code, r²SCAN single point with density of states (12 atoms, 5×5×5 k-mesh, 10×10×10 k-mesh for the density of states, spin-polarised): 38 s on 16 vCPUs (Intel Xeon)."]}}